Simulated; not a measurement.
{"formula": "Ni3(SeO3)3·H2O", "space_group": "P-1", "property": "Bader charges", "method": {"name": "r²SCAN+U (U = 2.4 eV on Ni), with Bader's analysis of the density", "program": "our DFT code", "known_error": "In our tests on over 100 crystals, our DFT code's and VASP's mean charges of an element differed by 0.01 e in the median, and by about 0.3 e at most, in perchlorates, where our DFT code's match a calculation with all the electrons."}, "notes": ["Sites are numbered by element in the order of the structure's list, and are given only where an element's atoms differ by 0.05 e or more.", "A Bader charge is not an oxidation state: in a salt it's usually smaller, and in an alloy it also counts how the atoms share the space.", "Our own script averages the atoms' charges, and gives any maximum of the density on a bond between two like atoms of a non-metal or metalloid to those atoms.", "The remaining notes are on the crystal's structure and ground state.", "In our tests on oxides of divalent Mn or Ni, the gap in r²SCAN with a U was mostly too narrow, by up to 1.8 eV.", "r²SCAN+U can choose the wrong magnetic order, or give one to a crystal that really has none."], "caution": "The crystal's structure or ground state is in some doubt; see the notes after the results.", "values": {"mean_charges_e": {"Ni": 1.39, "H": 0.65, "Se": 2.05, "O": -1.16}, "charges_of_unlike_sites_e": {"Ni1": 1.43, "Ni2": 1.39, "Ni3": 1.4, "Ni4": 1.37, "O1": -1.15, "O2": -1.14, "O3": -1.16, "O4": -1.14, "O5": -1.15, "O6": -1.14, "O7": -1.16, "O8": -1.17, "O9": -1.27, "O10": -1.15}, "mean_basin_volumes_Å3": {"Ni": 9.2, "H": 1.5, "Se": 17.2, "O": 13.8}}, "structure": {"cell": {"a": 8, "b": 8.17, "c": 8.43, "alpha": 69.49, "beta": 62.62, "gamma": 67.87}, "sites": [["Ni", "1a", 0, 0, 0], ["Ni", "1h", 0.5, 0.5, 0.5], ["Ni", "2i", 0.1523, 0.5374, 0.3008], ["Ni", "2i", 0.2103, 0.3669, 0.8898], ["H", "2i", 0.4406, 0.3132, 0.0919], ["H", "2i", 0.4633, 0.6217, 0.8189], ["Se", "2i", 0.0676, 0.7368, 0.7363], ["Se", "2i", 0.2981, 0.1702, 0.5605], ["Se", "2i", 0.3246, 0.8297, 0.2027], ["O", "2i", 0.0373, 0.4462, 0.1701], ["O", "2i", 0.0503, 0.1914, 0.0623], ["O", "2i", 0.096, 0.3276, 0.5252], ["O", "2i", 0.1983, 0.7873, 0.1106], ["O", "2i", 0.2091, 0.0161, 0.7437], ["O", "2i", 0.2925, 0.6049, 0.7399], ["O", "2i", 0.306, 0.6372, 0.3768], ["O", "2i", 0.364, 0.2906, 0.6456], ["O", "2i", 0.4138, 0.3757, 0.1863], ["O", "2i", 0.4445, 0.2244, 0.9523]], "relaxed_in": "r²SCAN+U (U = 2.4 eV on Ni)", "starting_structure": "a measured one from the Crystallography Open Database"}, "ground_state": {"method": "r²SCAN+U", "program": "our DFT code", "energy_above_hull_meV_per_atom": 0, "magnetic_order": "antiferromagnetic", "kind_of_order_is_decided_in_this_method": false}, "notes_on_the_results": {"notes": ["The remaining notes are on the crystal's structure and ground state.", "The magnetic order is undecided, since the lowest states are too close to rank with confidence.", "In rougher runs, whose k-points may differ, another magnetic order lies only 1.2 meV per Ni above the one that is given, and has a gap in r²SCAN+U that is about 0.3 eV narrower."]}, "run_times": {"this_property": ["Our DFT code, r²SCAN+U single point with Bader charges (72 atoms, 48 k-points, spin-polarised): 9.3 min on 16 vCPUs (AMD EPYC)."]}}